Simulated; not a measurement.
{"formula": "C4H4Mn3O10P2", "space_group": "P-1", "property": "band gap", "method": {"name": "HSE06, without phonons or spin–orbit coupling", "program": "dft"}, "notes": ["The least direct gap is taken within one spin.", "Excitations within a partly filled d shell can absorb light far below this gap.", "Coordinates of k are in the reciprocal axes of the conventional cell.", "The remaining notes are on the crystal's structure and ground state.", "r²SCAN+U+rVV10 can choose the wrong magnetic order, or give one to a crystal that really has none."], "caution": "The crystal's structure or ground state is in some doubt; see the notes after the results.", "values": {"band_gap_eV": 4.78, "gap_type": "indirect", "valence_top_at": "zone-boundary point k = (0.5, 0, −0.5)", "conduction_bottom_at": "zone-boundary point k = (0, 0, 0.5)", "least_direct_gap_eV": 4.86, "least_direct_gap_at": "zone-boundary point k = (0.5, 0, −0.5)", "sizes_of_the_largest_moments_within_atomic_spheres_μB": {"Mn": 4.23}}, "structure": {"cell": {"a": 6.399, "b": 8.325, "c": 9.975, "alpha": 106.95, "beta": 96.44, "gamma": 101.45}, "sites": [["Mn", "2i", 0.0979, 0.3225, 0.4499], ["Mn", "2i", 0.1941, 0.9425, 0.8783], ["Mn", "2i", 0.3901, 0.1179, 0.6168], ["H", "2i", 0.0335, 0.3175, 0.9278], ["H", "2i", 0.1015, 0.5825, 0.1803], ["H", "2i", 0.4371, 0.6349, 0.847], ["H", "2i", 0.4652, 0.5035, 0.292], ["C", "2i", 0.1053, 0.7015, 0.154], ["C", "2i", 0.2309, 0.2743, 0.1665], ["C", "2i", 0.3185, 0.7577, 0.108], ["C", "2i", 0.4609, 0.3695, 0.2336], ["P", "2i", 0.0742, 0.8584, 0.3153], ["P", "2i", 0.4237, 0.7183, 0.6363], ["O", "2i", 0.0157, 0.0134, 0.2825], ["O", "2i", 0.0806, 0.3167, 0.2332], ["O", "2i", 0.1117, 0.2296, 0.6252], ["O", "2i", 0.1831, 0.1551, 0.0492], ["O", "2i", 0.202, 0.5955, 0.5612], ["O", "2i", 0.2872, 0.907, 0.4211], ["O", "2i", 0.3257, 0.827, 0.0119], ["O", "2i", 0.3926, 0.897, 0.7164], ["O", "2i", 0.4199, 0.2775, 0.4685], ["O", "2i", 0.4862, 0.7335, 0.1714]], "relaxed_in": "r²SCAN+U+rVV10 (U = 1.7 eV on Mn)", "starting_structure": "a measured one from the Crystallography Open Database"}, "ground_state": {"method": "r²SCAN+U+rVV10", "program": "dft", "energy_above_hull_meV_per_atom": 130, "band_gap_eV": 3.67, "magnetic_order": "ferrimagnetic", "kind_of_order_is_decided_in_this_method": false}, "notes_on_the_results": {"notes": ["Both edges belong to the majority spin.", "The remaining notes are on the crystal's structure and ground state.", "The magnetic order is undecided, since the lowest states are too close to rank with confidence.", "The gap depends on the order: in r²SCAN+U+rVV10 and on the same k-points, another state, with opposed spins and no net moment, has a gap that is 0.18 eV wider."], "on_the_method": {"known_error": "We have no test on such salts of divalent manganese, and in our tests on ten ionic halides without moments, to which it gave 4 to 6 eV, HSE06 was 1.1 to 2.6 eV narrower than the measured band gap."}}, "run_times": {"this_property": ["HSE06 single point with band energies (46 atoms, 12 k-points, bands at 6 k-points, spin-polarised): 58 s on 16 vCPUs (AMD EPYC)."]}}